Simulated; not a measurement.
{"material": "ZrNi₃ on GaN(000-1)", "family": "contacts to nitride semiconductors", "design": {"semiconductor": "GaN", "face": "(000-1)", "contact": "ZrNi3"}, "name": "ZrNi₃ on GaN(000-1)", "semiconductor": "GaN", "semiconductor_face": "(000-1)", "contact": "ZrNi3", "contact_structure": "relaxed from COD 1523228", "contact_space_group": "P6_3/mmc", "spin": "none, so any magnetic order is left out", "terminating_element": null, "segregated_element": null, "method": "Periodic cells of alternating semiconductor and contact, each with two interfaces and its own orientation of the contact, which takes the strain. The learned potential PET-MAD chose each cell's endings and arrangement. Our DFT code then relaxed all but the semiconductor's middle in r²SCAN (PAW, 480 eV). A barrier joins r²SCAN's Fermi level to the bulk's HSE06 band edges through the electrostatic potential in that middle, with spin–orbit coupling in the valence edge. It is the named face's, and the interface energy is the mean of that face's and the opposite one's. The interface energy is against the bulk semiconductor and the strained contact, whose strain energy is the learned potential's, at the chemical potentials given, which are in the middle of any range that is left free, and against the pure element for any added atoms. That with no reservoir has each cell at the potentials that favour it least, of those that the two crystals allow. A relaxation has settled once its forces are under 0.12 eV/Å and the next step promises under 0.03 eV, or once they are under 0.35 eV/Å and two steps have gained under 0.03 eV.", "check_against_measurements": {"summary": "This method failed its comparison with measurements on such contacts. Against published electron barriers of 13 contacts on GaN and AlN, it was 1.16 eV off (root mean square), though studies of n-type and p-type layers differ by more than that among themselves. Within one study, the difference between two contacts was 1.00 eV off, which is worse than the 0.42 eV of predicting none. AlGaN₂, BN, most compounds and interface energies are unchecked. That comparison came before the search was made to favour stoichiometric faces, and a rerun of most of its cases was still worse than predicting none. The calculated gaps of GaN and AlN are 3.15 and 5.61 eV, against a measured 3.43 (Liu et al., MRS Proceedings) and 6.02 (Physical Review B 82, 075208, 2010). So these values are this method's, and aren't known to be a real contact's.", "properties": {}}, "notes": ["on this polar face the barrier is rough, as the potential's slope in the semiconductor's middle is followed in a straight line to the face", "every interface is clean and at 0 K; the search lets the outer 3 to 4 Å of each crystal mix, which for a reactive metal can take up most or all of the contact, as that may be only 11 Å thick", "the search is short and can miss the lowest arrangement, and the barriers have no image lowering or band bending", "the k-mesh is shifted to leave out the zone's centre, so states at a band's very edge aren't sampled; a negative barrier means that the Fermi level lies in the band, and its size is rough", "VASP supplied the band edges' small steps from the k-mesh to the true extrema, and the spin–orbit shift", "in choosing the cells, any more or less N than a stoichiometric face has was priced at whichever end of the semiconductor's range of chemical potentials favours it least", "the search could add or remove outer atoms, so the element that meets the contact needn't be the one that usually ends this face"], "caution": "Some of these results are doubtful; see the notes after them.", "electron_barrier_eV": 0.76, "hole_barrier_eV": 2.39, "hse06_band_gap_eV": 3.15, "interface_energy_J_per_m2": 1.66, "interface_energy_with_no_reservoir_J_per_m2": 2.26, "values_are": "means over the cells", "cells_without_a_result": 0, "barrier_standard_error_eV": 0.3, "barrier_standard_error_is": "from these cells' scatter", "chemical_potentials_against_the_elements_eV": {"Ga": -0.65, "N": -0.65, "Zr": -0.89, "Ni": -0.3}, "cells": [{"contact_face": "(0001)", "contact_strains_percent": [4.8, 4.8], "area_angstrom2": 26.4, "formula": "Ga26N26Ni19Zr8", "electron_barrier_eV": 0.46, "hole_barrier_eV": 2.69, "interface_energy_J_per_m2": 1.91, "rough_electron_barrier_at_the_opposite_face_eV": 1.65, "depth_of_the_deepest_atom_whose_bonding_differs_from_the_bulks_angstrom": 5.2, "k_mesh": [6, 6, 1], "largest_force_eV_per_angstrom": 0.102, "relaxation_settled": true, "thickest_mixed_layer_angstrom": 2.4, "contact_atoms": 27, "contact_atoms_over_3.6_angstrom_from_the_semiconductors": 16, "structure_from_the_learned_potential": {"lattice_angstrom": [[4.783, 2.761, 0.0], [-4.783, 2.761, 0.0], [1.427, -1.882, 37.479]], "species": ["Zr", "Ni", "Ni", "Ni", "Ga", "Ni", "Zr", "Ga", "N", "N", "Zr", "Ga", "Ga", "N", "N", "N", "Ga", "Ga", "Ga", "Ga", "N", "N", "N", "Ga", "Ga", "Ga", "N", "N", "N", "Ga", "Ga", "Ga", "N", "N", "N", "Ga", "Ga", "Ga", "N", "N", "N", "Ga", "Ga", "Ga", "N", "N", "N", "Ga", "Ga", "Ga", "N", "N", "N", "Ga", "Ga", "Ga", "N", "N", "N", "Zr", "Ni", "Ni", "Ni", "Ni", "Ni", "Ni", "Zr", "Ni", "Ni", "Ni", "Zr", "Ni", "Ni", "Ni", "Zr", "Ni", "Ni", "Ni", "Zr"], "cartesian_positions_angstrom": [[1.839, 3.642, -14.799], [4.077, 5.27, -14.71], [1.761, 6.397, -14.72], [-0.617, 5.069, -14.799], [0.07, 1.087, -13.057], [0.076, 4.055, -12.783], [-2.108, 2.84, -11.923], [1.242, 3.032, -11.148], [2.68, 4.279, -10.33], [-2.473, 4.333, -10.416], [-0.693, 5.53, -10.63], [-1.703, 1.384, -8.362], [1.73, 1.337, -8.499], [0.025, 5.923, -8.73], [-1.609, 3.104, -7.562], [1.625, 3.061, -7.578], [0.025, 4.276, -7.593], [-1.621, 2.793, -5.539], [0.002, -0.026, -5.504], [1.62, 2.781, -5.554], [-3.195, 3.709, -4.899], [3.19, 3.708, -4.906], [0.002, 3.621, -4.837], [-3.188, 3.682, -2.917], [3.188, 3.682, -2.917], [0.0, 3.682, -2.917], [-1.594, 2.761, -2.277], [0.0, 0.0, -2.277], [1.594, 2.761, -2.277], [-1.594, 2.761, -0.32], [0.0, 0.0, -0.32], [1.594, 2.761, -0.32], [-3.188, 3.682, 0.32], [3.188, 3.682, 0.32], [0.0, 3.682, 0.32], [-3.188, 3.682, 2.277], [3.188, 3.682, 2.277], [0.0, 3.682, 2.277], [-1.594, 2.761, 2.917], [0.0, 0.0, 2.917], [1.594, 2.761, 2.917], [-1.594, 2.765, 4.862], [0.001, 0.002, 4.862], [1.596, 2.765, 4.862], [-3.19, 3.685, 5.513], [3.19, 3.685, 5.513], [0.0, 3.683, 5.513], [-1.591, 0.927, 7.45], [0.0, 3.682, 7.45], [1.59, 0.926, 7.45], [-1.602, 2.77, 8.105], [1.601, 2.768, 8.106], [-0.001, 5.518, 8.106], [-1.636, 2.795, 10.038], [1.642, 2.79, 10.038], [-0.002, 5.476, 10.039], [0.0, 3.622, 10.743], [-1.537, 0.957, 10.743], [1.539, 0.959, 10.744], [0.004, 1.846, 12.438], [-2.54, 3.179, 12.562], [0.117, 4.5, 12.562], [2.43, 3.378, 12.562], [-1.747, 1.889, 14.538], [-3.948, 3.072, 14.54], [0.914, 3.335, 14.539], [-1.592, 4.605, 14.582], [2.323, 3.367, 16.6], [-2.48, 3.093, 16.601], [0.162, 4.597, 16.602], [-0.001, 1.846, 16.6], [-1.774, 1.845, 18.637], [0.888, 3.377, 18.636], [-3.9, 3.081, 18.635], [-1.59, 4.601, 18.664], [2.329, 3.346, 20.712], [-2.484, 3.076, 20.731], [0.19, 4.621, 20.721], [-0.017, 1.857, 20.581]]}, "structure_relaxed_in_r2scan": {"lattice_angstrom": [[4.783, 2.761, 0.0], [-4.783, 2.761, 0.0], [1.39, -1.922, 37.531]], "species": ["Zr", "Ni", "Ni", "Ni", "Ga", "Ni", "Zr", "Ga", "N", "N", "Zr", "Ga", "Ga", "N", "N", "N", "Ga", "Ga", "Ga", "Ga", "N", "N", "N", "Ga", "Ga", "Ga", "N", "N", "N", "Ga", "Ga", "Ga", "N", "N", "N", "Ga", "Ga", "Ga", "N", "N", "N", "Ga", "Ga", "Ga", "N", "N", "N", "Ga", "Ga", "Ga", "N", "N", "N", "Ga", "Ga", "Ga", "N", "N", "N", "Zr", "Ni", "Ni", "Ni", "Ni", "Ni", "Ni", "Zr", "Ni", "Ni", "Ni", "Zr", "Ni", "Ni", "Ni", "Zr", "Ni", "Ni", "Ni", "Zr"], "cartesian_positions_angstrom": [[1.909, 3.666, -14.751], [4.154, 5.315, -14.744], [1.827, 6.431, -14.726], [-0.566, 5.102, -14.846], [0.104, 1.122, -13.058], [0.161, 4.147, -12.83], [-2.017, 2.805, -11.844], [1.131, 3.027, -11.067], [2.608, 4.235, -10.303], [-2.516, 4.304, -10.426], [-0.698, 5.515, -10.639], [-1.725, 1.36, -8.354], [1.705, 1.32, -8.498], [-0.005, 5.905, -8.754], [-1.619, 3.096, -7.567], [1.601, 3.042, -7.573], [0.008, 4.26, -7.609], [-1.621, 2.797, -5.536], [-0.001, -0.032, -5.521], [1.608, 2.781, -5.552], [-3.197, 3.706, -4.889], [3.185, 3.706, -4.902], [-0.002, 3.619, -4.824], [-3.188, 3.682, -2.917], [3.188, 3.682, -2.917], [0.0, 3.682, -2.917], [-1.594, 2.761, -2.277], [0.0, 0.0, -2.277], [1.594, 2.761, -2.277], [-1.594, 2.761, -0.32], [0.0, 0.0, -0.32], [1.594, 2.761, -0.32], [-3.188, 3.682, 0.32], [3.188, 3.682, 0.32], [0.0, 3.682, 0.32], [-3.188, 3.682, 2.277], [3.188, 3.682, 2.277], [0.0, 3.682, 2.277], [-1.594, 2.761, 2.917], [0.0, 0.0, 2.917], [1.594, 2.761, 2.917], [-1.595, 2.763, 4.863], [-0.0, 0.001, 4.863], [1.594, 2.763, 4.863], [-3.19, 3.684, 5.509], [3.19, 3.684, 5.509], [-0.0, 3.682, 5.509], [-1.592, 0.926, 7.453], [-0.0, 3.682, 7.454], [1.591, 0.926, 7.453], [-1.6, 2.768, 8.098], [1.6, 2.768, 8.098], [-0.001, 5.52, 8.098], [-1.641, 2.794, 10.044], [1.642, 2.792, 10.044], [-0.002, 5.472, 10.044], [-0.001, 3.632, 10.72], [-1.548, 0.952, 10.72], [1.547, 0.953, 10.721], [0.0, 1.843, 12.429], [-2.538, 3.218, 12.569], [0.085, 4.48, 12.569], [2.459, 3.362, 12.568], [-1.741, 1.888, 14.548], [-3.944, 3.085, 14.547], [0.909, 3.332, 14.547], [-1.588, 4.61, 14.588], [2.328, 3.358, 16.624], [-2.47, 3.11, 16.624], [0.152, 4.601, 16.622], [-0.002, 1.85, 16.597], [-1.765, 1.851, 18.67], [0.89, 3.371, 18.673], [-3.902, 3.094, 18.669], [-1.586, 4.606, 18.7], [2.35, 3.326, 20.759], [-2.467, 3.1, 20.783], [0.189, 4.629, 20.766], [-0.02, 1.857, 20.616]]}}, {"contact_face": "(10-10)", "contact_strains_percent": [4.8, -0.4], "area_angstrom2": 70.4, "formula": "Ga70N73Ni59Zr25", "electron_barrier_eV": 1.07, "hole_barrier_eV": 2.09, "interface_energy_J_per_m2": 1.41, "rough_electron_barrier_at_the_opposite_face_eV": 0.65, "k_mesh": [6, 2, 1], "largest_force_eV_per_angstrom": 0.119, "relaxation_settled": true, "thickest_mixed_layer_angstrom": 0.7, "contact_atoms": 84, "contact_atoms_over_3.6_angstrom_from_the_semiconductors": 63, "structure_from_the_learned_potential": {"lattice_angstrom": [[4.783, 2.761, 0.0], [-6.377, 11.045, 0.0], [-1.376, -3.66, 40.517]], "species": ["Ni", "Ni", "Ni", "Ni", "Ni", "Ni", "Ni", "Ni", "Zr", "Ni", "Zr", "Zr", "Zr", "Ni", "Ni", "Zr", "Ni", "Zr", "Ga", "Zr", "N", "Ga", "N", "Ga", "N", "N", "N", "Ga", "N", "Ga", "N", "Ga", "N", "Ga", "N", "Ga", "N", "Ga", "N", "Ga", "N", "Ga", "N", "Ga", "Ga", "N", "Ga", "N", "N", "Ga", "Ga", "Ga", "Ga", "Ga", "Ga", "Ga", "Ga", "N", "N", "N", "N", "N", "N", "N", "N", "Ga", "Ga", "Ga", "Ga", "Ga", "Ga", "Ga", "Ga", "N", "N", "N", "N", "N", "N", "N", "N", "Ga", "Ga", "Ga", "Ga", "Ga", "Ga", "Ga", "Ga", "N", "N", "N", "N", "N", "N", "N", "N", "Ga", "Ga", "Ga", "Ga", "Ga", "Ga", "Ga", "Ga", "N", "N", "N", "N", "N", "N", "N", "N", "Ga", "Ga", "Ga", "Ga", "Ga", "Ga", "Ga", "Ga", "N", "N", "N", "N", "N", "N", "N", "N", "Ga", "Ga", "Ga", "Ga", "Ga", "Ga", "Ga", "Ga", "N", "N", "N", "N", "N", "N", "N", "N", "Ga", "Ga", "Ga", "Ga", "Ga", "Ga", "Ga", "Ga", "N", "N", "N", "N", "N", "N", "N", "N", "Zr", "Zr", "Ni", "Ni", "Zr", "N", "Zr", "Zr", "Zr", "Ni", "Ni", "Ni", "Ni", "Ni", "Ni", "Ni", "Ni", "Ni", "Ni", "Ni", "Ni", "Ni", "Ni", "Ni", "Ni", "Ni", "Ni", "Zr", "Zr", "Zr", "Zr", "Zr", "Zr", "Ni", "Ni", "Ni", "Ni", "Ni", "Ni", "Ni", "Ni", "Ni", "Ni", "Ni", "Ni", "Ni", "Ni", "Ni", "Ni", "Ni", "Ni", "Zr", "Zr", "Zr", "Zr", "Zr", "Zr", "Ni", "Ni", "Ni", "Ni", "Ni", "Ni", "Ni", "Ni", "Ni"], "cartesian_positions_angstrom": [[1.056, 4.119, -15.578], [-3.136, 11.537, -15.433], [-5.393, 10.241, -15.422], [-0.999, 7.762, -15.403], [-3.206, 6.471, -15.354], [-1.045, 2.908, -15.375], [0.991, 1.804, -14.852], [-0.994, 5.233, -14.711], [-0.843, 10.325, -14.624], [-3.27, 8.986, -14.594], [3.363, 3.144, -14.647], [1.365, 6.56, -14.593], [-4.388, 11.294, -13.278], [-1.732, 12.227, -13.216], [0.93, 3.881, -13.313], [-1.88, 7.006, -13.205], [0.415, 8.671, -13.129], [3.356, 5.314, -11.778], [0.321, 5.548, -11.706], [-4.589, 8.381, -11.386], [0.3, 3.588, -11.44], [-1.453, 13.562, -11.2], [0.199, 9.062, -11.226], [-2.714, 10.981, -11.106], [-1.358, 6.441, -11.146], [-4.507, 11.783, -11.16], [1.836, 6.19, -10.6], [1.794, 2.63, -10.735], [3.55, 3.66, -10.518], [-2.927, 5.386, -10.716], [-2.958, 9.183, -10.302], [-1.273, 8.214, -10.328], [-1.32, 11.89, -10.086], [1.838, 6.238, -8.556], [1.757, 2.635, -8.826], [3.44, 3.642, -8.508], [-2.905, 5.432, -8.798], [-3.055, 9.143, -8.29], [-1.281, 8.164, -8.279], [-1.396, 11.871, -8.179], [3.341, 5.414, -7.642], [0.396, 3.425, -7.689], [0.249, 5.412, -7.607], [-1.34, 6.246, -8.172], [1.741, 0.952, -7.941], [4.905, 2.713, -7.588], [0.465, 8.941, -7.685], [-3.045, 10.978, -7.548], [-4.576, 8.173, -7.529], [-4.759, 8.296, -5.552], [-3.151, 11.043, -5.532], [-3.251, 5.518, -5.612], [-1.57, 8.273, -5.224], [-1.612, 2.726, -5.573], [0.056, 5.512, -5.53], [-0.008, 0.006, -5.555], [1.547, 2.74, -5.59], [-1.569, 11.967, -4.926], [-4.764, 11.92, -4.895], [-0.028, 9.257, -4.814], [-3.173, 9.199, -4.91], [1.608, 6.447, -4.903], [-1.584, 6.421, -4.943], [3.177, 3.658, -4.913], [-0.058, 3.695, -4.862], [-1.594, 11.965, -2.917], [-4.783, 11.965, -2.917], [0.0, 9.204, -2.917], [-3.188, 9.204, -2.917], [1.594, 6.443, -2.917], [-1.594, 6.443, -2.917], [3.188, 3.682, -2.917], [0.0, 3.682, -2.917], [-4.783, 8.284, -2.277], [-3.188, 11.045, -2.277], [-3.188, 5.522, -2.277], [-1.594, 8.284, -2.277], [-1.594, 2.761, -2.277], [0.0, 5.522, -2.277], [0.0, 0.0, -2.277], [1.594, 2.761, -2.277], [-4.783, 8.284, -0.32], [-3.188, 11.045, -0.32], [-3.188, 5.522, -0.32], [-1.594, 8.284, -0.32], [-1.594, 2.761, -0.32], [0.0, 5.522, -0.32], [0.0, 0.0, -0.32], [1.594, 2.761, -0.32], [-1.594, 11.965, 0.32], [-4.783, 11.965, 0.32], [0.0, 9.204, 0.32], [-3.188, 9.204, 0.32], [1.594, 6.443, 0.32], [-1.594, 6.443, 0.32], [3.188, 3.682, 0.32], [0.0, 3.682, 0.32], [-1.594, 11.965, 2.277], [-4.783, 11.965, 2.277], [0.0, 9.204, 2.277], [-3.188, 9.204, 2.277], [1.594, 6.443, 2.277], [-1.594, 6.443, 2.277], [3.188, 3.682, 2.277], [0.0, 3.682, 2.277], [-4.783, 8.284, 2.917], [-3.188, 11.045, 2.917], [-3.188, 5.522, 2.917], [-1.594, 8.284, 2.917], [-1.594, 2.761, 2.917], [0.0, 5.522, 2.917], [0.0, 0.0, 2.917], [1.594, 2.761, 2.917], [-4.793, 8.292, 4.873], [-3.184, 11.05, 4.873], [-3.19, 5.533, 4.861], [-1.595, 8.294, 4.863], [-1.588, 2.759, 4.86], [0.001, 5.526, 4.853], [0.0, -0.009, 4.873], [1.6, 2.76, 4.862], [-1.6, 11.965, 5.557], [-4.785, 11.964, 5.511], [-0.001, 9.209, 5.515], [-3.193, 9.206, 5.51], [1.596, 6.446, 5.484], [-1.589, 6.45, 5.498], [3.19, 3.682, 5.515], [0.006, 3.686, 5.498], [1.595, 6.447, 7.41], [-1.576, 6.464, 7.432], [0.024, 3.694, 7.432], [-4.796, 11.956, 7.451], [-3.207, 9.204, 7.451], [-0.006, 9.217, 7.46], [3.193, 3.676, 7.46], [-1.607, 11.962, 7.536], [-1.589, 2.788, 8.053], [-3.167, 5.519, 8.051], [-1.606, 8.296, 8.099], [1.596, 2.752, 8.1], [0.013, 5.534, 8.09], [-3.231, 11.024, 8.137], [-4.771, 8.274, 8.143], [-0.006, 0.021, 8.143], [-1.546, 2.842, 9.956], [-3.1, 5.532, 9.954], [-1.638, 8.335, 10.04], [1.614, 2.704, 10.04], [0.02, 5.539, 10.028], [-3.304, 10.982, 10.088], [-4.744, 8.246, 10.104], [-0.016, 0.061, 10.103], [-1.64, 11.944, 10.53], [0.046, 9.128, 10.668], [3.142, 3.767, 10.669], [0.052, 3.71, 10.668], [-1.549, 6.479, 10.667], [1.584, 6.443, 10.804], [-3.18, 9.172, 10.879], [1.568, 0.95, 10.878], [2.152, 4.662, 12.38], [0.33, 7.825, 12.38], [-0.122, 3.233, 12.496], [-2.046, 6.572, 12.497], [-1.834, 11.839, 12.592], [-4.877, 10.075, 13.08], [1.17, 1.082, 13.296], [-3.263, 8.768, 13.288], [-1.121, 4.883, 14.03], [3.351, 2.569, 14.049], [-0.891, 9.915, 14.048], [1.279, 6.268, 14.268], [-1.248, 2.237, 14.554], [-3.477, 6.094, 14.556], [1.235, 3.731, 14.634], [-0.938, 7.501, 14.635], [-2.973, 11.175, 14.786], [-5.549, 9.683, 14.822], [-0.261, 0.476, 16.057], [-2.355, 4.172, 16.198], [-4.509, 7.826, 16.06], [2.267, 1.923, 16.062], [0.133, 5.609, 16.2], [-1.987, 9.296, 16.064], [2.351, 4.423, 16.717], [0.216, 8.12, 16.72], [-1.89, 11.8, 16.843], [-0.035, 3.006, 16.861], [-2.204, 6.763, 16.866], [-4.285, 10.415, 16.916], [3.395, 2.61, 18.373], [1.279, 6.271, 18.443], [-0.83, 9.925, 18.38], [1.016, 1.209, 18.49], [-1.113, 4.89, 18.492], [-3.232, 8.567, 18.5], [-1.129, 2.43, 19.185], [-3.252, 6.1, 19.195], [-5.389, 9.777, 19.187], [1.024, 3.675, 19.185], [-1.093, 7.346, 19.197], [-3.203, 11.039, 19.188], [2.101, 1.839, 20.575], [-0.038, 5.513, 20.61], [-2.149, 9.187, 20.595], [-0.072, 0.584, 20.581], [-2.191, 4.27, 20.612], [-4.314, 7.937, 20.596], [-0.055, 3.057, 21.295], [-2.174, 6.721, 21.304], [-4.296, 10.405, 21.287], [2.336, 4.437, 21.356], [0.216, 8.106, 21.388], [-1.902, 11.783, 21.341], [1.041, 1.238, 22.895], [-1.106, 4.898, 22.94], [-3.216, 8.551, 22.912], [3.399, 2.589, 22.914], [1.274, 6.258, 23.027], [-0.845, 9.946, 23.003], [1.265, 3.798, 23.712], [-0.858, 7.474, 23.758], [-3.02, 11.153, 23.649], [-1.344, 2.31, 23.672], [-3.512, 5.944, 23.751], [-5.565, 9.675, 23.619]]}, "structure_relaxed_in_r2scan": {"lattice_angstrom": [[4.783, 2.761, 0.0], [-6.377, 11.045, 0.0], [-1.192, -3.622, 40.103]], "species": ["Ni", "Ni", "Ni", "Ni", "Ni", "Ni", "Ni", "Ni", "Zr", "Ni", "Zr", "Zr", "Zr", "Ni", "Ni", "Zr", "Ni", "Zr", "Ga", "Zr", "N", "Ga", "N", "Ga", "N", "N", "N", "Ga", "N", "Ga", "N", "Ga", "N", "Ga", "N", "Ga", "N", "Ga", "N", "Ga", "N", "Ga", "N", "Ga", "Ga", "N", "Ga", "N", "N", "Ga", "Ga", "Ga", "Ga", "Ga", "Ga", "Ga", "Ga", "N", "N", "N", "N", "N", "N", "N", "N", "Ga", "Ga", "Ga", "Ga", "Ga", "Ga", "Ga", "Ga", "N", "N", "N", "N", "N", "N", "N", "N", "Ga", "Ga", "Ga", "Ga", "Ga", "Ga", "Ga", "Ga", "N", "N", "N", "N", "N", "N", "N", "N", "Ga", "Ga", "Ga", "Ga", "Ga", "Ga", "Ga", "Ga", "N", "N", "N", "N", "N", "N", "N", "N", "Ga", "Ga", "Ga", "Ga", "Ga", "Ga", "Ga", "Ga", "N", "N", "N", "N", "N", "N", "N", "N", "Ga", "Ga", "Ga", "Ga", "Ga", "Ga", "Ga", "Ga", "N", "N", "N", "N", "N", "N", "N", "N", "Ga", "Ga", "Ga", "Ga", "Ga", "Ga", "Ga", "Ga", "N", "N", "N", "N", "N", "N", "N", "N", "Zr", "Zr", "Ni", "Ni", "Zr", "N", "Zr", "Zr", "Zr", "Ni", "Ni", "Ni", "Ni", "Ni", "Ni", "Ni", "Ni", "Ni", "Ni", "Ni", "Ni", "Ni", "Ni", "Ni", "Ni", "Ni", "Ni", "Zr", "Zr", "Zr", "Zr", "Zr", "Zr", "Ni", "Ni", "Ni", "Ni", "Ni", "Ni", "Ni", "Ni", "Ni", "Ni", "Ni", "Ni", "Ni", "Ni", "Ni", "Ni", "Ni", "Ni", "Zr", "Zr", "Zr", "Zr", "Zr", "Zr", "Ni", "Ni", "Ni", "Ni", "Ni", "Ni", "Ni", "Ni", "Ni"], "cartesian_positions_angstrom": [[0.925, 4.092, -15.209], [-3.331, 11.511, -14.996], [-5.544, 10.228, -14.975], [-1.169, 7.738, -14.996], [-3.386, 6.455, -14.977], [-1.223, 2.856, -15.011], [0.829, 1.792, -14.48], [-1.124, 5.159, -14.452], [-1.076, 10.307, -14.159], [-3.456, 8.924, -14.23], [3.201, 3.132, -14.174], [1.213, 6.539, -14.157], [-4.613, 11.373, -12.864], [-1.977, 12.325, -12.8], [0.686, 3.947, -12.908], [-1.963, 6.737, -12.862], [0.194, 8.512, -12.8], [3.261, 5.482, -11.086], [0.137, 5.43, -10.996], [-4.611, 8.313, -10.931], [0.029, 3.627, -10.06], [-1.616, 13.689, -10.799], [0.142, 9.266, -9.897], [-2.879, 11.095, -10.795], [-1.508, 6.418, -10.28], [-4.686, 11.943, -10.269], [1.674, 6.382, -10.087], [1.652, 2.803, -10.982], [3.249, 3.665, -10.086], [-3.243, 5.437, -10.79], [-2.988, 9.249, -10.054], [-1.342, 8.409, -10.81], [-1.402, 11.956, -9.884], [1.658, 6.411, -8.126], [1.654, 2.733, -7.515], [3.244, 3.671, -8.126], [-3.088, 5.496, -7.492], [-3.096, 9.204, -8.089], [-1.522, 8.245, -7.481], [-1.501, 11.959, -7.991], [3.241, 5.501, -7.47], [0.051, 3.658, -8.129], [0.048, 5.51, -7.516], [-1.521, 6.423, -8.23], [1.664, 0.912, -8.224], [4.858, 2.785, -7.487], [0.085, 9.208, -8.0], [-3.14, 11.048, -7.477], [-4.68, 8.288, -7.397], [-4.73, 8.283, -5.466], [-3.163, 11.046, -5.512], [-3.131, 5.506, -5.524], [-1.555, 8.26, -5.514], [-1.561, 2.751, -5.518], [0.031, 5.515, -5.54], [0.041, 0.015, -5.521], [1.63, 2.749, -5.539], [-1.562, 11.971, -4.881], [-4.749, 11.967, -4.872], [0.044, 9.186, -4.881], [-3.135, 9.208, -4.866], [1.623, 6.431, -4.884], [-1.555, 6.43, -4.874], [3.217, 3.672, -4.882], [0.036, 3.676, -4.89], [-1.594, 11.965, -2.917], [-4.783, 11.965, -2.917], [0.0, 9.204, -2.917], [-3.188, 9.204, -2.917], [1.594, 6.443, -2.917], [-1.594, 6.443, -2.917], [3.188, 3.682, -2.917], [0.0, 3.682, -2.917], [-4.783, 8.284, -2.277], [-3.188, 11.045, -2.277], [-3.188, 5.522, -2.277], [-1.594, 8.284, -2.277], [-1.594, 2.761, -2.277], [0.0, 5.522, -2.277], [0.0, 0.0, -2.277], [1.594, 2.761, -2.277], [-4.783, 8.284, -0.32], [-3.188, 11.045, -0.32], [-3.188, 5.522, -0.32], [-1.594, 8.284, -0.32], [-1.594, 2.761, -0.32], [0.0, 5.522, -0.32], [0.0, 0.0, -0.32], [1.594, 2.761, -0.32], [-1.594, 11.965, 0.32], [-4.783, 11.965, 0.32], [0.0, 9.204, 0.32], [-3.188, 9.204, 0.32], [1.594, 6.443, 0.32], [-1.594, 6.443, 0.32], [3.188, 3.682, 0.32], [0.0, 3.682, 0.32], [-1.594, 11.965, 2.277], [-4.783, 11.965, 2.277], [0.0, 9.204, 2.277], [-3.188, 9.204, 2.277], [1.594, 6.443, 2.277], [-1.594, 6.443, 2.277], [3.188, 3.682, 2.277], [0.0, 3.682, 2.277], [-4.783, 8.284, 2.917], [-3.188, 11.045, 2.917], [-3.188, 5.522, 2.917], [-1.594, 8.284, 2.917], [-1.594, 2.761, 2.917], [0.0, 5.522, 2.917], [0.0, 0.0, 2.917], [1.594, 2.761, 2.917], [-4.794, 8.289, 4.881], [-3.187, 11.047, 4.88], [-3.192, 5.53, 4.868], [-1.598, 8.291, 4.87], [-1.59, 2.756, 4.868], [-0.002, 5.523, 4.858], [-0.002, -0.011, 4.881], [1.598, 2.756, 4.87], [-1.601, 11.963, 5.551], [-4.787, 11.963, 5.508], [-0.002, 9.206, 5.513], [-3.194, 9.204, 5.507], [1.593, 6.443, 5.482], [-1.59, 6.447, 5.496], [3.188, 3.68, 5.512], [0.005, 3.685, 5.495], [1.59, 6.443, 7.419], [-1.578, 6.459, 7.442], [0.022, 3.692, 7.441], [-4.798, 11.953, 7.463], [-3.208, 9.2, 7.463], [-0.009, 9.212, 7.473], [3.19, 3.672, 7.471], [-1.61, 11.958, 7.544], [-1.591, 2.785, 8.04], [-3.169, 5.515, 8.045], [-1.607, 8.289, 8.095], [1.591, 2.751, 8.095], [0.008, 5.53, 8.095], [-3.23, 11.023, 8.132], [-4.776, 8.271, 8.132], [-0.009, 0.015, 8.134], [-1.556, 2.842, 9.954], [-3.106, 5.512, 9.961], [-1.645, 8.328, 10.06], [1.609, 2.702, 10.06], [0.02, 5.54, 10.059], [-3.313, 10.976, 10.106], [-4.746, 8.245, 10.118], [-0.018, 0.057, 10.121], [-1.644, 11.94, 10.542], [0.046, 9.117, 10.647], [3.135, 3.774, 10.65], [0.038, 3.702, 10.679], [-1.565, 6.469, 10.679], [1.595, 6.442, 10.778], [-3.189, 9.166, 10.858], [1.558, 0.945, 10.859], [2.207, 4.67, 12.403], [0.342, 7.912, 12.429], [-0.145, 3.219, 12.491], [-2.067, 6.563, 12.493], [-1.824, 11.832, 12.612], [-4.893, 10.066, 13.056], [1.163, 1.065, 13.417], [-3.284, 8.767, 13.426], [-1.095, 4.898, 14.06], [3.359, 2.566, 14.096], [-0.882, 9.917, 14.104], [1.282, 6.276, 14.272], [-1.272, 2.253, 14.586], [-3.466, 6.072, 14.604], [1.262, 3.771, 14.652], [-0.897, 7.5, 14.668], [-2.942, 11.193, 14.838], [-5.54, 9.693, 14.845], [-0.252, 0.483, 16.105], [-2.368, 4.166, 16.217], [-4.496, 7.834, 16.119], [2.27, 1.928, 16.107], [0.156, 5.622, 16.224], [-1.981, 9.297, 16.119], [2.355, 4.434, 16.749], [0.227, 8.121, 16.76], [-1.864, 11.813, 16.884], [-0.032, 3.012, 16.858], [-2.196, 6.765, 16.882], [-4.27, 10.424, 16.935], [3.408, 2.615, 18.39], [1.285, 6.282, 18.468], [-0.821, 9.936, 18.41], [1.024, 1.218, 18.499], [-1.108, 4.896, 18.502], [-3.223, 8.573, 18.526], [-1.121, 2.442, 19.186], [-3.241, 6.109, 19.217], [-5.375, 9.787, 19.202], [1.03, 3.685, 19.182], [-1.089, 7.351, 19.218], [-3.196, 11.045, 19.201], [2.107, 1.844, 20.579], [-0.032, 5.52, 20.618], [-2.14, 9.196, 20.619], [-0.061, 0.593, 20.586], [-2.184, 4.277, 20.62], [-4.308, 7.944, 20.622], [-0.046, 3.067, 21.292], [-2.171, 6.731, 21.328], [-4.282, 10.411, 21.294], [2.346, 4.437, 21.33], [0.218, 8.116, 21.389], [-1.895, 11.794, 21.332], [1.062, 1.242, 22.885], [-1.107, 4.906, 22.934], [-3.213, 8.571, 22.931], [3.411, 2.594, 22.905], [1.281, 6.273, 23.012], [-0.835, 9.955, 23.012], [1.245, 3.801, 23.649], [-0.874, 7.479, 23.74], [-3.005, 11.158, 23.639], [-1.31, 2.334, 23.624], [-3.505, 5.964, 23.752], [-5.542, 9.686, 23.614]]}}], "notes_on_the_results": {"notes": ["in 1 of its 2 cells the two crystals have mixed, so the interface isn't abrupt: the barrier there is that of the mixed layer found, and not of the contact's own crystal and face, and the interface energy includes the heat of that reaction, as far as this thin cell and short search let it go", "the search could add or remove atoms at the chemical potentials given, as if from a reservoir, and the interface energy includes what that gained; had the two crystals been their only source, with pure elements left over, the same cells would give 2.26 J/m², or less if those elements reacted in turn"]}, "run_times": ["structure search with the learned potential PET-MAD, 2 runs (79 to 227 atoms): 488 to 1,036 s each on 16 vCPUs (AMD EPYC).", "r²SCAN relaxation in our DFT code, 2 runs (79 to 227 atoms): 183 to 706 s each on 16 vCPUs (Intel Xeon).", "r²SCAN single point in our DFT code (79 atoms): 197 s on 16 vCPUs (AMD EPYC).", "r²SCAN single point in our DFT code (227 atoms): 186 s on 60 vCPUs (AMD EPYC)."]}